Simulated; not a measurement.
{"formula": "Be4H7Cl", "space_group": "Pmn2_1", "property": "relaxed structure and formation energy", "method": {"name": "r²SCAN", "program": "dft", "known_error": "On compounds other than oxides and halides in our tests, it missed measured formation enthalpies by 0.06 eV per atom and volumes by 1.6% on average. Its competing phases and elements may have used any of our builds. Put on one zero, their energies agreed within 0.13 meV per atom in nine of ten, but about one magnetic run in fifty ended in another state."}, "notes": ["A learned potential took the relaxation's first steps, and DFT finished it. No distortion of lower symmetry was looked for, except any that an order of spins or orbitals brings, so the crystal may be unstable against one.", "The hull is built from a list of measured and predicted phases of these elements, in the same method. Most of those were relaxed by a learned potential and then loosely by DFT, which in a few left the potential's cell as it was.", "The formation energy leaves out zero-point energy, which matters with so much hydrogen.", "A label such as Be1 counts that element's sites, in the structure's order.", "The formation energy is relative to hcp Be, H₂ molecules and Cl₂ molecules.", "Our list of phases has no other structure of this formula, so none was compared.", "The gap in r²SCAN is typically 20 to 30% too narrow, by our tests."], "structure": {"cell": {"a": 11.802, "b": 4.658, "c": 4.25}, "sites": [["Be", "4b", 0.0934, 0.0046, 0], ["Be", "4b", 0.2468, 0.6669, 0.2916], ["H", "2a", 0, 0.8613, 0.838], ["H", "4b", 0.1437, 0.8002, 0.2046], ["H", "4b", 0.1643, 0.1274, 0.7657], ["H", "4b", 0.2234, 0.5807, 0.6094], ["Cl", "2a", 0, 0.2842, 0.2526]], "relaxed_in": "r²SCAN", "before_relaxation": {"source": "a calculated one from the Alexandria database", "space_group": "Pmn2_1", "cell": {"a": 11.758, "b": 4.644, "c": 4.248}, "sites": [["Be", "4b", 0.0935, 0.0074, 0], ["Be", "4b", 0.2468, 0.6664, 0.2918], ["H", "2a", 0, 0.8626, 0.8359], ["H", "4b", 0.1426, 0.7992, 0.2059], ["H", "4b", 0.1639, 0.127, 0.7605], ["H", "4b", 0.2232, 0.5845, 0.6121], ["Cl", "2a", 0, 0.2861, 0.2533]]}}, "values": {"formation_energy_eV_per_atom": -0.256, "energy_above_hull_meV_per_atom": 29, "cohesive_energy_eV_per_atom": 2.99, "band_gap_eV": 6.38, "gap_is_direct": false, "least_direct_gap_eV": 6.46, "density_g_per_cm3": 1.12, "volume_Å3_per_atom": 9.73, "magnetic_order": "none", "dimensions_of_bonding": 3, "is_polar": true, "nearest_neighbours_Å": {"Be–H": 1.42, "Be–Cl": 2.02}, "neighbours": {"Be1": "3 H (2 at 1.42 and 1 at 1.46 Å) and 1 Cl at 2.02 Å [BeH₃Cl tetrahedron, angles 98 to 117°]", "Be2": "4 H (1 at 1.42, 2 at 1.43 and 1 at 1.44 Å) [BeH₄ tetrahedron, angles 102 to 115°]", "H1": "2 Be at 1.46 Å (98° apart)", "H2, H3 and H4": "2 Be at 1.42 to 1.44 Å (131 to 144° apart)", "Cl": "2 Be at 2.02 Å (66° apart)"}, "shortest_distances_of_other_pairs_Å": {"Be–Be": 2.21}, "lowest_mixture_of_other_formulas": [{"formula": "BeH2", "space_group": "Ibam", "share_of_atoms": 0.75, "formation_energy_eV_per_atom": -0.09, "structure_is_from": "the Materials Project"}, {"formula": "BeHCl", "space_group": "Cmc2_1", "share_of_atoms": 0.25, "formation_energy_eV_per_atom": -0.871, "structure_is_from": "Alexandria"}], "energy_above_that_mixture_meV_per_atom": 29}, "notes_on_the_results": {"notes": ["Through its 3 H and 1 Cl, Be1 shares an edge with 1 Be, and corners with 2 Be (Be–H–Be 131 to 144°). Through its 4 H, Be2 shares corners with 4 Be (Be–H–Be 131 to 144°).", "No moments survive from a start with parallel spins.", "The band gap is indirect, from a point near k = (0, 0.5, 0.38) to the zone-boundary point k = (0.5, 0.5, 0.5). The least direct gap lies at the zone-boundary point k = (0.5, 0.5, 0.5). Here k is in the reciprocal axes of the conventional cell."]}, "run_times": {"relaxation_and_ground_state": ["The learned potential PET-MAD, first guess at the structure, which DFT may not use (24 atoms): 17 s on 4 vCPUs (AMD EPYC).", "r²SCAN single point, 2 runs (24 atoms): 14 s (40 k-points, spin-polarised) and 16 s (168 k-points) on 4 vCPUs (AMD EPYC).", "r²SCAN relaxation (24 atoms, 40 k-points, 6 steps): 13 s on 16 vCPUs (Intel Xeon).", "r²SCAN single point with band energies (24 atoms, 40 k-points, bands at 86 k-points): 9 s on 16 vCPUs (Intel Xeon).", "r²SCAN single point with band energies, 2 runs (24 atoms, 40 k-points): 7 s (bands at 26 k-points) and 14 s (bands at 13 k-points) on 4 vCPUs.", "Together these used 10 vCPU-minutes."]}}